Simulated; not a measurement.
{"formula": "Sc3Fe7Al2", "space_group": "R-3m", "property": "Bader charges", "method": {"name": "r²SCAN, with Bader's analysis of the density", "program": "our DFT code", "known_error": "In our tests on over 100 crystals, our DFT code's and VASP's mean charges of an element differed by 0.01 e in the median, and by about 0.3 e at most, in perchlorates, where our DFT code's match a calculation with all the electrons."}, "notes": ["Sites are numbered by element in the order of the structure's list, and are given only where an element's atoms differ by 0.05 e or more.", "A Bader charge is not an oxidation state: in a salt it's usually smaller, and in an alloy it also counts how the atoms share the space.", "Our own script averages the atoms' charges, and gives any maximum of the density on a bond between two like atoms of a non-metal or metalloid to those atoms.", "Electrons between the atoms, as in an electride, count as an atom's unless the density has a maximum there.", "The remaining notes are on the crystal's structure and ground state.", "r²SCAN puts the magnetic metals Cr, Fe and Co too low in energy beside many of their compounds, so one that has been made can seem unstable, most of all where that element is among its competing phases.", "r²SCAN can give a metal moments that are too large, or that the real one lacks, and can choose the wrong order."], "structure": {"cell": {"a": 5.028, "c": 24.074}, "sites": [["Sc", "3a", 0, 0, 0], ["Sc", "6c", 0, 0, 0.1416], ["Fe", "3b", 0, 0, 0.5], ["Fe", "18h", 0.1664, 0.8336, 0.2486], ["Al", "6c", 0, 0, 0.3329]], "relaxed_in": "r²SCAN", "starting_structure": "a guess, made by putting other elements into a known structure and scaling its cell"}, "values": {"mean_charges_e": {"Sc": 1.48, "Fe": -0.87, "Al": 0.81}, "charges_of_unlike_sites_e": {"Fe1": -0.58, "Fe2": -0.92}, "mean_basin_volumes_Å3": {"Sc": 11.4, "Fe": 17.1, "Al": 10.9}}, "ground_state": {"method": "r²SCAN", "program": "our DFT code", "energy_above_hull_meV_per_atom": 25, "magnetic_order": "ferrimagnetic"}, "run_times": {"this_property": ["Our DFT code, r²SCAN single point with Bader charges (12 atoms, 512 k-points, spin-polarised): 44 s on 16 vCPUs (Intel Xeon)."]}}